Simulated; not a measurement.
{"material": "amorphous Ti₀.₇Nb₀.₃O₂.₁₅ on GaN", "family": "amorphous insulators on GaN and silicon carbide", "design": {"channel": "GaN", "host": "Ti", "guest": "Nb", "share": 0.3, "nitrogen": 0}, "what": "one periodic stack of amorphous Ti₀.₇Nb₀.₃O₂.₁₅ and GaN(0001), with two interfaces", "formula": "Ga120Nb10Ti24H18N120O82", "method": "Quenched from the melt with the learned potential PET-MAD, and partly relaxed in r²SCAN with the channel's inner planes held. The barriers use this stack's line-up, HSE06 edges for the channel, and dielectric-dependent PBE0 edges for the vibrating glass. The channel is two mirrored halves, whose backs are capped with hydrogen and face each other across a gap.", "check_against_measurements": {"summary": "Barriers for holes were compared with 18 photoemission values from three groups, mostly of simple oxides on GaN. A change of insulator within one group's values was 0.63 eV off, against 1.03 eV for predicting no change, but among the metal oxides alone it was hardly better than predicting no change. Barriers for electrons failed the same check (1.6 eV off, no better than no change), and oxynitrides, the interface's own dipole and the other properties are unchecked.", "properties": {"barrier for holes": {"bar": "missed, with an error in a change of 0.63 eV, where 0.5 was allowed and predicting no change gives 1.03", "least_change_taken_as_resolved": "0.65 eV"}}, "failed": {"barrier for electrons": "an error in a change of 1.63 eV, against a bar of 0.50 and 1.60 for predicting no change"}}, "known_limit": "Against 12 measured cases on GaN and SiC, ten of this method's conduction edges were within about 0.8 eV, as often high as low. MgO's was about 3 eV too low, and that of an oxide of Al and Ti 1.5 eV too high. So a change in the barrier for electrons between insulators was no better than predicting none.", "caveats": ["By our own rule, a cell is partly crystallised if its cations' strongest Bragg peak is over half a perfect crystal's. Glassy ones have 0.15 to 0.4 of it, and some lie between.", "The hybrid's gaps of these glasses can miss those of real films by about 2 eV either way. Silica's is 9.9 eV against a measured 8.9 (Afanas'ev and Stesmans, 2000), and MgO's barriers on GaN are 2.3 eV for holes and 0.1 for electrons, against a measured 1.2 and 2.8 (Supardan and colleagues, 2019)."], "against_photoemission": "This very pair wasn't compared. In the check's TiO₂ on GaN, the insulator's conduction edge over the channel's valence edge is 0.53 eV above one group's measured value, and the barrier for holes is 0.34 eV above one group's measured value. This design may miss by another amount.", "quench_ps": 14.4, "partly_crystallised": false, "strongest_bragg_peak_of_the_cations": 0.289, "barriers_ev": {"electrons": 0.685, "holes": 1.208}, "r2scan_gap_at_one_k_point_ev": 2.221, "largest_force_left_ev_angstrom": 0.398, "structure_from_learned_potential": {"lattice_angstrom": [[9.567, 5.524, 0.0], [-9.567, 5.524, 0.0], [0.0, 0.0, 46.149]], "sites_fractional": [["Ga", 0.0052, 0.5029, 0.6077], ["Ga", 0.1652, 0.8311, 0.6086], ["Ga", 0.005, 0.0018, 0.6081], ["Ga", 0.1665, 0.3319, 0.6072], ["Ga", 0.3346, 0.6726, 0.6085], ["Ga", 0.335, 0.1705, 0.608], ["Ga", 0.5044, 0.502, 0.6081], ["Ga", 0.6657, 0.8317, 0.6088], ["Ga", 0.5049, 0.0019, 0.6079], ["Ga", 0.665, 0.3321, 0.6087], ["Ga", 0.8351, 0.6713, 0.6086], ["Ga", 0.835, 0.1702, 0.6063], ["N", 0.1688, 0.6688, 0.5933], ["N", 0.3345, 0.0005, 0.5959], ["N", 0.1684, 0.1676, 0.5931], ["N", 0.3352, 0.5032, 0.5959], ["N", 0.5022, 0.8346, 0.5936], ["N", 0.5017, 0.3349, 0.5935], ["N", 0.6687, 0.6687, 0.5937], ["N", 0.8347, 0.0001, 0.5956], ["N", 0.6677, 0.169, 0.5931], ["N", 0.8346, 0.5014, 0.596], ["N", 0.002, 0.8346, 0.5936], ["N", 0.0026, 0.3359, 0.5929], ["Ga", 0.1671, 0.6671, 0.5516], ["Ga", 0.3334, 0.9999, 0.5526], ["Ga", 0.1669, 0.1666, 0.5515], ["Ga", 0.3339, 0.5008, 0.5525], ["Ga", 0.5004, 0.8334, 0.5518], ["Ga", 0.5003, 0.3335, 0.5518], ["Ga", 0.6671, 0.6671, 0.5518], ["Ga", 0.8335, 0.9994, 0.5523], ["Ga", 0.6665, 0.1671, 0.5515], ["Ga", 0.8333, 0.5002, 0.5526], ["Ga", 0.0003, 0.8333, 0.5518], ["Ga", 0.0006, 0.334, 0.5513], ["N", 0.0, 0.5, 0.5378], ["N", 0.1667, 0.8333, 0.5378], ["N", 0.0, 0.0, 0.5378], ["N", 0.1667, 0.3333, 0.5378], ["N", 0.3333, 0.6667, 0.5378], ["N", 0.3333, 0.1667, 0.5378], ["N", 0.5, 0.5, 0.5378], ["N", 0.6667, 0.8333, 0.5378], ["N", 0.5, 0.0, 0.5378], ["N", 0.6667, 0.3333, 0.5378], ["N", 0.8333, 0.6667, 0.5378], ["N", 0.8333, 0.1667, 0.5378], ["Ga", 0.0, 0.5, 0.4954], ["Ga", 0.1667, 0.8333, 0.4954], ["Ga", 0.0, 0.0, 0.4954], ["Ga", 0.1667, 0.3333, 0.4954], ["Ga", 0.3333, 0.6667, 0.4954], ["Ga", 0.3333, 0.1667, 0.4954], ["Ga", 0.5, 0.5, 0.4954], ["Ga", 0.6667, 0.8333, 0.4954], ["Ga", 0.5, 0.0, 0.4954], ["Ga", 0.6667, 0.3333, 0.4954], ["Ga", 0.8333, 0.6667, 0.4954], ["Ga", 0.8333, 0.1667, 0.4954], ["N", 0.1667, 0.6667, 0.4816], ["N", 0.3333, 1.0, 0.4816], ["N", 0.1667, 0.1667, 0.4816], ["N", 0.3333, 0.5, 0.4816], ["N", 0.5, 0.8333, 0.4816], ["N", 0.5, 0.3333, 0.4816], ["N", 0.6667, 0.6667, 0.4816], ["N", 0.8333, 1.0, 0.4816], ["N", 0.6667, 0.1667, 0.4816], ["N", 0.8333, 0.5, 0.4816], ["N", 0.0, 0.8333, 0.4816], ["N", 1.0, 0.3333, 0.4816], ["Ga", 0.1667, 0.6667, 0.4391], ["Ga", 0.3333, 1.0, 0.4391], ["Ga", 0.1667, 0.1667, 0.4391], ["Ga", 0.3333, 0.5, 0.4391], ["Ga", 0.5, 0.8333, 0.4391], ["Ga", 0.5, 0.3333, 0.4391], ["Ga", 0.6667, 0.6667, 0.4391], ["Ga", 0.8333, 1.0, 0.4391], ["Ga", 0.6667, 0.1667, 0.4391], ["Ga", 0.8333, 0.5, 0.4391], ["Ga", 0.0, 0.8333, 0.4391], ["Ga", 1.0, 0.3333, 0.4391], ["N", 0.0, 0.5, 0.4253], ["N", 0.1667, 0.8333, 0.4253], ["N", 0.0, 0.0, 0.4253], ["N", 0.1667, 0.3333, 0.4253], ["N", 0.3333, 0.6667, 0.4253], ["N", 0.3333, 0.1667, 0.4253], ["N", 0.5, 0.5, 0.4253], ["N", 0.6667, 0.8333, 0.4253], ["N", 0.5, 0.0, 0.4253], ["N", 0.6667, 0.3333, 0.4253], ["N", 0.8333, 0.6667, 0.4253], ["N", 0.8333, 0.1667, 0.4253], ["Ga", 0.0, 0.5, 0.3829], ["Ga", 0.1667, 0.8333, 0.3829], ["Ga", 0.0, 0.0, 0.3829], ["Ga", 0.1667, 0.3333, 0.3829], ["Ga", 0.3333, 0.6667, 0.3829], ["Ga", 0.3333, 0.1667, 0.3829], ["Ga", 0.5, 0.5, 0.3829], ["Ga", 0.6667, 0.8333, 0.3829], ["Ga", 0.5, 0.0, 0.3829], ["Ga", 0.6667, 0.3333, 0.3829], ["Ga", 0.8333, 0.6667, 0.3829], ["Ga", 0.8333, 0.1667, 0.3829], ["N", 0.1667, 0.6667, 0.369], ["N", 0.3333, 1.0, 0.369], ["N", 0.1667, 0.1667, 0.369], ["N", 0.3333, 0.5, 0.369], ["N", 0.5, 0.8333, 0.369], ["N", 0.5, 0.3333, 0.369], ["N", 0.6667, 0.6667, 0.369], ["N", 0.8333, 1.0, 0.369], ["N", 0.6667, 0.1667, 0.369], ["N", 0.8333, 0.5, 0.369], ["N", 0.0, 0.8333, 0.369], ["N", 1.0, 0.3333, 0.369], ["H", 0.3333, 1.0, 0.3469], ["H", 0.1667, 0.1667, 0.3469], ["H", 0.3333, 0.5, 0.3469], ["H", 0.5, 0.8333, 0.3469], ["H", 0.6667, 0.6667, 0.3469], ["H", 0.6667, 0.1667, 0.3469], ["H", 0.8333, 0.5, 0.3469], ["H", 0.0, 0.8333, 0.3469], ["H", 1.0, 0.3333, 0.3469], ["Ga", 0.0004, 0.504, 0.9987], ["Ga", 0.1678, 0.8352, 0.0015], ["Ga", 0.9971, 0.9974, 0.0004], ["Ga", 0.1634, 0.3294, 0.9992], ["Ga", 0.3349, 0.6677, 0.0002], ["Ga", 0.3329, 0.1677, 0.0006], ["Ga", 0.4972, 0.4962, 0.0002], ["Ga", 0.6685, 0.8349, 0.0011], ["Ga", 0.5008, 0.0001, 0.9992], ["Ga", 0.6673, 0.3371, 0.9997], ["Ga", 0.8303, 0.6656, 0.0025], ["Ga", 0.8327, 0.1674, 0.9997], ["N", 0.1684, 0.6673, 0.0139], ["N", 0.3354, 0.0017, 0.0135], ["N", 0.1633, 0.1642, 0.0141], ["N", 0.3299, 0.4966, 0.013], ["N", 0.5016, 0.8345, 0.0146], ["N", 0.5001, 0.3324, 0.0147], ["N", 0.6626, 0.6648, 0.0141], ["N", 0.8326, 0.0018, 0.0145], ["N", 0.6671, 0.1693, 0.0126], ["N", 0.8341, 0.5005, 0.0145], ["N", 0.9983, 0.8332, 0.0149], ["N", 0.0001, 0.3367, 0.0127], ["Ga", 0.1668, 0.6663, 0.0561], ["Ga", 0.3342, 0.0005, 0.056], ["Ga", 0.1662, 0.1664, 0.0562], ["Ga", 0.3328, 0.4994, 0.0558], ["Ga", 0.5003, 0.8337, 0.0563], ["Ga", 0.5004, 0.3333, 0.0564], ["Ga", 0.6658, 0.6663, 0.0565], ["Ga", 0.8334, 0.0004, 0.0564], ["Ga", 0.6668, 0.1671, 0.0556], ["Ga", 0.8337, 0.4996, 0.0564], ["Ga", 1.0, 0.8338, 0.0567], ["Ga", 0.0003, 0.3342, 0.0556], ["N", 0.0, 0.5, 0.0701], ["N", 0.1667, 0.8333, 0.0701], ["N", 0.0, 0.0, 0.0701], ["N", 0.1667, 0.3333, 0.0701], ["N", 0.3333, 0.6667, 0.0701], ["N", 0.3333, 0.1667, 0.0701], ["N", 0.5, 0.5, 0.0701], ["N", 0.6667, 0.8333, 0.0701], ["N", 0.5, 0.0, 0.0701], ["N", 0.6667, 0.3333, 0.0701], ["N", 0.8333, 0.6667, 0.0701], ["N", 0.8333, 0.1667, 0.0701], ["Ga", 0.0, 0.5, 0.1126], ["Ga", 0.1667, 0.8333, 0.1126], ["Ga", 0.0, 0.0, 0.1126], ["Ga", 0.1667, 0.3333, 0.1126], ["Ga", 0.3333, 0.6667, 0.1126], ["Ga", 0.3333, 0.1667, 0.1126], ["Ga", 0.5, 0.5, 0.1126], ["Ga", 0.6667, 0.8333, 0.1126], ["Ga", 0.5, 0.0, 0.1126], ["Ga", 0.6667, 0.3333, 0.1126], ["Ga", 0.8333, 0.6667, 0.1126], ["Ga", 0.8333, 0.1667, 0.1126], ["N", 0.1667, 0.6667, 0.1264], ["N", 0.3333, 1.0, 0.1264], ["N", 0.1667, 0.1667, 0.1264], ["N", 0.3333, 0.5, 0.1264], ["N", 0.5, 0.8333, 0.1264], ["N", 0.5, 0.3333, 0.1264], ["N", 0.6667, 0.6667, 0.1264], ["N", 0.8333, 1.0, 0.1264], ["N", 0.6667, 0.1667, 0.1264], ["N", 0.8333, 0.5, 0.1264], ["N", 0.0, 0.8333, 0.1264], ["N", 1.0, 0.3333, 0.1264], ["Ga", 0.1667, 0.6667, 0.1688], ["Ga", 0.3333, 1.0, 0.1688], ["Ga", 0.1667, 0.1667, 0.1688], ["Ga", 0.3333, 0.5, 0.1688], ["Ga", 0.5, 0.8333, 0.1688], ["Ga", 0.5, 0.3333, 0.1688], ["Ga", 0.6667, 0.6667, 0.1688], ["Ga", 0.8333, 1.0, 0.1688], ["Ga", 0.6667, 0.1667, 0.1688], ["Ga", 0.8333, 0.5, 0.1688], ["Ga", 0.0, 0.8333, 0.1688], ["Ga", 1.0, 0.3333, 0.1688], ["N", 0.0, 0.5, 0.1827], ["N", 0.1667, 0.8333, 0.1827], ["N", 0.0, 0.0, 0.1827], ["N", 0.1667, 0.3333, 0.1827], ["N", 0.3333, 0.6667, 0.1827], ["N", 0.3333, 0.1667, 0.1827], ["N", 0.5, 0.5, 0.1827], ["N", 0.6667, 0.8333, 0.1827], ["N", 0.5, 0.0, 0.1827], ["N", 0.6667, 0.3333, 0.1827], ["N", 0.8333, 0.6667, 0.1827], ["N", 0.8333, 0.1667, 0.1827], ["Ga", 0.0, 0.5, 0.2251], ["Ga", 0.1667, 0.8333, 0.2251], ["Ga", 0.0, 0.0, 0.2251], ["Ga", 0.1667, 0.3333, 0.2251], ["Ga", 0.3333, 0.6667, 0.2251], ["Ga", 0.3333, 0.1667, 0.2251], ["Ga", 0.5, 0.5, 0.2251], ["Ga", 0.6667, 0.8333, 0.2251], ["Ga", 0.5, 0.0, 0.2251], ["Ga", 0.6667, 0.3333, 0.2251], ["Ga", 0.8333, 0.6667, 0.2251], ["Ga", 0.8333, 0.1667, 0.2251], ["N", 0.1667, 0.6667, 0.239], ["N", 0.3333, 1.0, 0.239], ["N", 0.1667, 0.1667, 0.239], ["N", 0.3333, 0.5, 0.239], ["N", 0.5, 0.8333, 0.239], ["N", 0.5, 0.3333, 0.239], ["N", 0.6667, 0.6667, 0.239], ["N", 0.8333, 1.0, 0.239], ["N", 0.6667, 0.1667, 0.239], ["N", 0.8333, 0.5, 0.239], ["N", 0.0, 0.8333, 0.239], ["N", 1.0, 0.3333, 0.239], ["H", 0.3333, 1.0, 0.2611], ["H", 0.1667, 0.1667, 0.2611], ["H", 0.3333, 0.5, 0.2611], ["H", 0.5, 0.8333, 0.2611], ["H", 0.6667, 0.6667, 0.2611], ["H", 0.6667, 0.1667, 0.2611], ["H", 0.8333, 0.5, 0.2611], ["H", 0.0, 0.8333, 0.2611], ["H", 1.0, 0.3333, 0.2611], ["Ti", 0.5592, 0.3773, 0.8765], ["Ti", 0.4421, 0.7157, 0.7321], ["O", 0.5144, 0.9827, 0.9598], ["Ti", 0.5161, 0.8443, 0.6723], ["O", 0.246, 0.3263, 0.7495], ["O", 0.9286, 0.4277, 0.7948], ["O", 0.4675, 0.8502, 0.7563], ["O", 0.8281, 0.6716, 0.9616], ["O", 0.8558, 0.8095, 0.6948], ["O", 0.3517, 0.4798, 0.9146], ["O", 0.0419, 0.0046, 0.6474], ["O", 0.1038, 0.7756, 0.7], ["O", 0.1628, 0.1658, 0.9142], ["O", 0.6267, 0.009, 0.695], ["O", 0.1962, 0.8175, 0.7589], ["O", 0.3612, 0.0423, 0.7281], ["Nb", 0.0011, 0.0354, 0.7822], ["O", 0.339, 0.2058, 0.6472], ["O", 0.6021, 0.8564, 0.8464], ["O", 0.3268, 0.192, 0.9617], ["Nb", 0.8434, 0.1874, 0.8631], ["O", 0.6398, 0.702, 0.8142], ["O", 0.4977, 0.0327, 0.8373], ["O", 0.695, 0.1978, 0.7542], ["Ti", 0.6348, 0.4758, 0.9375], ["O", 0.909, 0.8895, 0.8074], ["O", 0.353, 0.7709, 0.6988], ["O", 0.6449, 0.299, 0.8533], ["O", 0.6795, 0.3779, 0.9604], ["O", 0.1738, 0.2644, 0.8594], ["Ti", 0.517, 0.9343, 0.8696], ["O", 0.5468, 0.0068, 0.6468], ["Ti", 0.0007, 0.6925, 0.9452], ["O", 0.1357, 0.2988, 0.6467], ["Nb", 0.504, 0.1911, 0.8203], ["O", 0.9962, 0.5403, 0.9595], ["O", 0.4845, 0.3308, 0.9137], ["O", 0.0517, 0.7024, 0.87], ["O", 0.9641, 0.9853, 0.9606], ["O", 0.1327, 0.7945, 0.6482], ["Nb", 0.6835, 0.1766, 0.6748], ["O", 0.6739, 0.0928, 0.8828], ["O", 0.5212, 0.3393, 0.7485], ["O", 0.1502, 0.2962, 0.9585], ["O", 0.3393, 0.8919, 0.8795], ["O", 0.9855, 0.3351, 0.7508], ["O", 0.9609, 0.214, 0.8986], ["Nb", 0.3373, 0.8729, 0.7843], ["O", 0.6624, 0.3247, 0.801], ["Ti", 0.8373, 0.2412, 0.7779], ["O", 0.495, 0.4723, 0.9603], ["O", 0.1309, 0.1783, 0.8052], ["O", 0.6743, 0.8376, 0.9602], ["O", 0.8293, 0.5735, 0.8386], ["Ti", 0.1926, 0.8668, 0.8574], ["O", 0.1198, 0.5072, 0.6951], ["O", 0.3634, 0.4663, 0.8089], ["Ti", 0.5217, 0.369, 0.6733], ["Ti", 0.0089, 0.3434, 0.668], ["Ti", 0.477, 0.6136, 0.8947], ["O", 0.8612, 0.1708, 0.9598], ["O", 0.6363, 0.3026, 0.6485], ["Ti", 0.1776, 0.9283, 0.7265], ["O", 0.7356, 0.4929, 0.8974], ["O", 0.3905, 0.2602, 0.798], ["O", 0.5403, 0.5071, 0.6472], ["O", 0.9368, 0.7549, 0.9136], ["O", 0.6365, 0.8037, 0.6487], ["O", 0.048, 0.5081, 0.6469], ["O", 0.511, 0.8079, 0.9045], ["O", 0.6454, 0.5216, 0.6944], ["O", 0.3701, 0.734, 0.8057], ["Ti", 0.2008, 0.1915, 0.6733], ["O", 0.3558, 0.3178, 0.6932], ["Ti", 0.8695, 0.6542, 0.8766], ["O", 0.8713, 0.0892, 0.7736], ["O", 0.1284, 0.9907, 0.865], ["Ti", 0.0079, 0.8517, 0.6712], ["Nb", 0.9826, 0.146, 0.9368], ["O", 0.8428, 0.7107, 0.6477], ["Ti", 0.1876, 0.687, 0.6748], ["O", 0.922, 0.3842, 0.8605], ["Nb", 0.1344, 0.3984, 0.7277], ["Ti", 0.5339, 0.187, 0.7387], ["Ti", 0.7728, 0.8508, 0.836], ["Nb", 0.4581, 0.6591, 0.8259], ["O", 0.883, 0.969, 0.911], ["O", 0.532, 0.5172, 0.8663], ["O", 0.8986, 0.0501, 0.8525], ["Ti", 0.6931, 0.6874, 0.6767], ["O", 0.8423, 0.209, 0.6454], ["O", 0.6516, 0.6641, 0.9183], ["O", 0.4999, 0.591, 0.7548], ["O", 0.4004, 0.2391, 0.8504], ["O", 0.8103, 0.7748, 0.8653], ["O", 0.2679, 0.5769, 0.7416], ["Nb", 0.4173, 0.4093, 0.7668], ["Ti", 0.0647, 0.1011, 0.8779], ["O", 0.5625, 0.7339, 0.6996], ["O", 0.8533, 0.2929, 0.6931], ["Ti", 0.284, 0.291, 0.828], ["O", 0.3674, 0.6883, 0.9611], ["O", 0.3749, 0.6257, 0.8619], ["Ti", 0.3141, 0.3027, 0.936], ["O", 0.0787, 0.9838, 0.7525], ["O", 0.0848, 0.2588, 0.6977], ["O", 0.2287, 0.8674, 0.8187], ["O", 0.3393, 0.719, 0.6478], ["O", 0.1397, 0.8338, 0.9622], ["Nb", 0.8276, 0.4128, 0.8277], ["O", 0.7981, 0.1936, 0.8221], ["Ti", 0.5111, 0.8334, 0.9445], ["O", 0.5783, 0.2379, 0.7], ["O", 0.4495, 0.0704, 0.7829], ["O", 0.143, 0.0232, 0.6952], ["Ti", 0.8111, 0.8148, 0.9337]]}, "structure_after_r2scan": {"lattice_angstrom": [[9.567, 5.524, 0.0], [-9.567, 5.524, 0.0], [0.0, 0.0, 46.149]], "sites_fractional": [["Ga", 0.0037, 0.5023, 0.6074], ["Ga", 0.1638, 0.8303, 0.6083], ["Ga", 0.0033, 0.0008, 0.608], ["Ga", 0.1646, 0.3306, 0.6075], ["Ga", 0.3334, 0.6718, 0.6081], ["Ga", 0.3333, 0.1698, 0.6082], ["Ga", 0.503, 0.5014, 0.608], ["Ga", 0.6644, 0.831, 0.6085], ["Ga", 0.5034, 0.0013, 0.6074], ["Ga", 0.6632, 0.3312, 0.6083], ["Ga", 0.8335, 0.6702, 0.6083], ["Ga", 0.8335, 0.1694, 0.6061], ["N", 0.1676, 0.6681, 0.5932], ["N", 0.3331, 0.0002, 0.5959], ["N", 0.167, 0.1669, 0.5933], ["N", 0.3335, 0.502, 0.596], ["N", 0.5011, 0.8339, 0.5935], ["N", 0.4998, 0.3342, 0.5935], ["N", 0.6674, 0.668, 0.5936], ["N", 0.8335, 0.9995, 0.5955], ["N", 0.6666, 0.1684, 0.593], ["N", 0.8333, 0.5007, 0.5959], ["N", 0.0007, 0.8338, 0.5936], ["N", 0.0015, 0.3354, 0.5931], ["Ga", 0.167, 0.6671, 0.5515], ["Ga", 0.3331, 0.0, 0.5525], ["Ga", 0.1668, 0.1666, 0.5516], ["Ga", 0.3335, 0.5005, 0.5525], ["Ga", 0.5003, 0.8334, 0.5517], ["Ga", 0.5, 0.3334, 0.5518], ["Ga", 0.6669, 0.667, 0.5518], ["Ga", 0.8333, 0.9994, 0.5523], ["Ga", 0.6664, 0.1671, 0.5514], ["Ga", 0.8331, 0.5001, 0.5525], ["Ga", 0.0002, 0.8333, 0.5518], ["Ga", 0.0006, 0.3339, 0.5514], ["N", 0.0, 0.5, 0.5378], ["N", 0.1667, 0.8333, 0.5378], ["N", 0.0, 0.0, 0.5378], ["N", 0.1667, 0.3333, 0.5378], ["N", 0.3333, 0.6667, 0.5378], ["N", 0.3333, 0.1667, 0.5378], ["N", 0.5, 0.5, 0.5378], ["N", 0.6667, 0.8333, 0.5378], ["N", 0.5, 0.0, 0.5378], ["N", 0.6667, 0.3333, 0.5378], ["N", 0.8333, 0.6667, 0.5378], ["N", 0.8333, 0.1667, 0.5378], ["Ga", 0.0, 0.5, 0.4954], ["Ga", 0.1667, 0.8333, 0.4954], ["Ga", 0.0, 0.0, 0.4954], ["Ga", 0.1667, 0.3333, 0.4954], ["Ga", 0.3333, 0.6667, 0.4954], ["Ga", 0.3333, 0.1667, 0.4954], ["Ga", 0.5, 0.5, 0.4954], ["Ga", 0.6667, 0.8333, 0.4954], ["Ga", 0.5, 0.0, 0.4954], ["Ga", 0.6667, 0.3333, 0.4954], ["Ga", 0.8333, 0.6667, 0.4954], ["Ga", 0.8333, 0.1667, 0.4954], ["N", 0.1667, 0.6667, 0.4816], ["N", 0.3333, 1.0, 0.4816], ["N", 0.1667, 0.1667, 0.4816], ["N", 0.3333, 0.5, 0.4816], ["N", 0.5, 0.8333, 0.4816], ["N", 0.5, 0.3333, 0.4816], ["N", 0.6667, 0.6667, 0.4816], ["N", 0.8333, 1.0, 0.4816], ["N", 0.6667, 0.1667, 0.4816], ["N", 0.8333, 0.5, 0.4816], ["N", 0.0, 0.8333, 0.4816], ["N", 1.0, 0.3333, 0.4816], ["Ga", 0.1667, 0.6667, 0.4391], ["Ga", 0.3333, 1.0, 0.4391], ["Ga", 0.1667, 0.1667, 0.4391], ["Ga", 0.3333, 0.5, 0.4391], ["Ga", 0.5, 0.8333, 0.4391], ["Ga", 0.5, 0.3333, 0.4391], ["Ga", 0.6667, 0.6667, 0.4391], ["Ga", 0.8333, 1.0, 0.4391], ["Ga", 0.6667, 0.1667, 0.4391], ["Ga", 0.8333, 0.5, 0.4391], ["Ga", 0.0, 0.8333, 0.4391], ["Ga", 1.0, 0.3333, 0.4391], ["N", 0.0, 0.5, 0.4253], ["N", 0.1667, 0.8333, 0.4253], ["N", 0.0, 0.0, 0.4253], ["N", 0.1667, 0.3333, 0.4253], ["N", 0.3333, 0.6667, 0.4253], ["N", 0.3333, 0.1667, 0.4253], ["N", 0.5, 0.5, 0.4253], ["N", 0.6667, 0.8333, 0.4253], ["N", 0.5, 0.0, 0.4253], ["N", 0.6667, 0.3333, 0.4253], ["N", 0.8333, 0.6667, 0.4253], ["N", 0.8333, 0.1667, 0.4253], ["Ga", 0.0, 0.5, 0.3829], ["Ga", 0.1667, 0.8333, 0.3829], ["Ga", 0.0, 0.0, 0.3829], ["Ga", 0.1667, 0.3333, 0.3829], ["Ga", 0.3333, 0.6667, 0.3829], ["Ga", 0.3333, 0.1667, 0.3829], ["Ga", 0.5, 0.5, 0.3829], ["Ga", 0.6667, 0.8333, 0.3829], ["Ga", 0.5, 0.0, 0.3829], ["Ga", 0.6667, 0.3333, 0.3829], ["Ga", 0.8333, 0.6667, 0.3829], ["Ga", 0.8333, 0.1667, 0.3829], ["N", 0.1667, 0.6667, 0.369], ["N", 0.3333, 1.0, 0.369], ["N", 0.1667, 0.1667, 0.369], ["N", 0.3333, 0.5, 0.369], ["N", 0.5, 0.8333, 0.369], ["N", 0.5, 0.3333, 0.369], ["N", 0.6667, 0.6667, 0.369], ["N", 0.8333, 1.0, 0.369], ["N", 0.6667, 0.1667, 0.369], ["N", 0.8333, 0.5, 0.369], ["N", 0.0, 0.8333, 0.369], ["N", 1.0, 0.3333, 0.369], ["H", 0.3333, 1.0, 0.3469], ["H", 0.1667, 0.1667, 0.3469], ["H", 0.3333, 0.5, 0.3469], ["H", 0.5, 0.8333, 0.3469], ["H", 0.6667, 0.6667, 0.3469], ["H", 0.6667, 0.1667, 0.3469], ["H", 0.8333, 0.5, 0.3469], ["H", 0.0, 0.8333, 0.3469], ["H", 1.0, 0.3333, 0.3469], ["Ga", 0.9997, 0.5023, 0.9987], ["Ga", 0.1664, 0.8327, 0.001], ["Ga", 0.9966, 0.9947, 0.0008], ["Ga", 0.1639, 0.328, 0.9996], ["Ga", 0.3342, 0.6657, 0.0002], ["Ga", 0.3327, 0.1655, 0.001], ["Ga", 0.4973, 0.4942, 0.9997], ["Ga", 0.6674, 0.8324, 0.0011], ["Ga", 0.5007, 0.998, 0.9989], ["Ga", 0.667, 0.3354, 0.9994], ["Ga", 0.8299, 0.6637, 0.0022], ["Ga", 0.8333, 0.1659, 0.9999], ["N", 0.1678, 0.6658, 0.0137], ["N", 0.3347, 0.9989, 0.0133], ["N", 0.1632, 0.1622, 0.0143], ["N", 0.3309, 0.4955, 0.013], ["N", 0.5011, 0.8326, 0.0145], ["N", 0.5003, 0.3312, 0.0146], ["N", 0.6623, 0.6628, 0.014], ["N", 0.832, 0.9996, 0.0145], ["N", 0.6668, 0.1676, 0.0125], ["N", 0.8334, 0.4988, 0.0144], ["N", 0.9977, 0.8305, 0.0148], ["N", 0.0006, 0.3355, 0.0128], ["Ga", 0.1667, 0.6662, 0.056], ["Ga", 0.334, 1.0, 0.056], ["Ga", 0.1661, 0.1662, 0.0563], ["Ga", 0.333, 0.4993, 0.0558], ["Ga", 0.5002, 0.8335, 0.0563], ["Ga", 0.5006, 0.3334, 0.0564], ["Ga", 0.6657, 0.666, 0.0564], ["Ga", 0.8332, 0.0001, 0.0565], ["Ga", 0.6665, 0.1669, 0.0555], ["Ga", 0.8335, 0.4995, 0.0563], ["Ga", 0.9998, 0.8334, 0.0567], ["Ga", 0.0004, 0.3342, 0.0556], ["N", 0.0, 0.5, 0.0701], ["N", 0.1667, 0.8333, 0.0701], ["N", 0.0, 0.0, 0.0701], ["N", 0.1667, 0.3333, 0.0701], ["N", 0.3333, 0.6667, 0.0701], ["N", 0.3333, 0.1667, 0.0701], ["N", 0.5, 0.5, 0.0701], ["N", 0.6667, 0.8333, 0.0701], ["N", 0.5, 0.0, 0.0701], ["N", 0.6667, 0.3333, 0.0701], ["N", 0.8333, 0.6667, 0.0701], ["N", 0.8333, 0.1667, 0.0701], ["Ga", 0.0, 0.5, 0.1126], ["Ga", 0.1667, 0.8333, 0.1126], ["Ga", 0.0, 0.0, 0.1126], ["Ga", 0.1667, 0.3333, 0.1126], ["Ga", 0.3333, 0.6667, 0.1126], ["Ga", 0.3333, 0.1667, 0.1126], ["Ga", 0.5, 0.5, 0.1126], ["Ga", 0.6667, 0.8333, 0.1126], ["Ga", 0.5, 0.0, 0.1126], ["Ga", 0.6667, 0.3333, 0.1126], ["Ga", 0.8333, 0.6667, 0.1126], ["Ga", 0.8333, 0.1667, 0.1126], ["N", 0.1667, 0.6667, 0.1264], ["N", 0.3333, 1.0, 0.1264], ["N", 0.1667, 0.1667, 0.1264], ["N", 0.3333, 0.5, 0.1264], ["N", 0.5, 0.8333, 0.1264], ["N", 0.5, 0.3333, 0.1264], ["N", 0.6667, 0.6667, 0.1264], ["N", 0.8333, 1.0, 0.1264], ["N", 0.6667, 0.1667, 0.1264], ["N", 0.8333, 0.5, 0.1264], ["N", 0.0, 0.8333, 0.1264], ["N", 1.0, 0.3333, 0.1264], ["Ga", 0.1667, 0.6667, 0.1688], ["Ga", 0.3333, 1.0, 0.1688], ["Ga", 0.1667, 0.1667, 0.1688], ["Ga", 0.3333, 0.5, 0.1688], ["Ga", 0.5, 0.8333, 0.1688], ["Ga", 0.5, 0.3333, 0.1688], ["Ga", 0.6667, 0.6667, 0.1688], ["Ga", 0.8333, 1.0, 0.1688], ["Ga", 0.6667, 0.1667, 0.1688], ["Ga", 0.8333, 0.5, 0.1688], ["Ga", 0.0, 0.8333, 0.1688], ["Ga", 1.0, 0.3333, 0.1688], ["N", 0.0, 0.5, 0.1827], ["N", 0.1667, 0.8333, 0.1827], ["N", 0.0, 0.0, 0.1827], ["N", 0.1667, 0.3333, 0.1827], ["N", 0.3333, 0.6667, 0.1827], ["N", 0.3333, 0.1667, 0.1827], ["N", 0.5, 0.5, 0.1827], ["N", 0.6667, 0.8333, 0.1827], ["N", 0.5, 0.0, 0.1827], ["N", 0.6667, 0.3333, 0.1827], ["N", 0.8333, 0.6667, 0.1827], ["N", 0.8333, 0.1667, 0.1827], ["Ga", 0.0, 0.5, 0.2251], ["Ga", 0.1667, 0.8333, 0.2251], ["Ga", 0.0, 0.0, 0.2251], ["Ga", 0.1667, 0.3333, 0.2251], ["Ga", 0.3333, 0.6667, 0.2251], ["Ga", 0.3333, 0.1667, 0.2251], ["Ga", 0.5, 0.5, 0.2251], ["Ga", 0.6667, 0.8333, 0.2251], ["Ga", 0.5, 0.0, 0.2251], ["Ga", 0.6667, 0.3333, 0.2251], ["Ga", 0.8333, 0.6667, 0.2251], ["Ga", 0.8333, 0.1667, 0.2251], ["N", 0.1667, 0.6667, 0.239], ["N", 0.3333, 1.0, 0.239], ["N", 0.1667, 0.1667, 0.239], ["N", 0.3333, 0.5, 0.239], ["N", 0.5, 0.8333, 0.239], ["N", 0.5, 0.3333, 0.239], ["N", 0.6667, 0.6667, 0.239], ["N", 0.8333, 1.0, 0.239], ["N", 0.6667, 0.1667, 0.239], ["N", 0.8333, 0.5, 0.239], ["N", 0.0, 0.8333, 0.239], ["N", 1.0, 0.3333, 0.239], ["H", 0.3333, 1.0, 0.2611], ["H", 0.1667, 0.1667, 0.2611], ["H", 0.3333, 0.5, 0.2611], ["H", 0.5, 0.8333, 0.2611], ["H", 0.6667, 0.6667, 0.2611], ["H", 0.6667, 0.1667, 0.2611], ["H", 0.8333, 0.5, 0.2611], ["H", 0.0, 0.8333, 0.2611], ["H", 1.0, 0.3333, 0.2611], ["Ti", 0.5563, 0.362, 0.8759], ["Ti", 0.4365, 0.7182, 0.7304], ["O", 0.5127, 0.9766, 0.9597], ["Ti", 0.5155, 0.8464, 0.6715], ["O", 0.2216, 0.3226, 0.7539], ["O", 0.9618, 0.4247, 0.7987], ["O", 0.4622, 0.8518, 0.7555], ["O", 0.8228, 0.6642, 0.9612], ["O", 0.851, 0.8062, 0.6944], ["O", 0.346, 0.4705, 0.9135], ["O", 0.0368, 0.0024, 0.6474], ["O", 0.0975, 0.7717, 0.6998], ["O", 0.1642, 0.1544, 0.9157], ["O", 0.6263, 0.0097, 0.6944], ["O", 0.1868, 0.8141, 0.7598], ["O", 0.3532, 0.0264, 0.7266], ["Nb", 0.03, 0.0706, 0.7821], ["O", 0.3336, 0.2037, 0.6474], ["O", 0.6096, 0.8594, 0.8461], ["O", 0.33, 0.1845, 0.9619], ["Nb", 0.8427, 0.179, 0.8681], ["O", 0.6424, 0.7059, 0.813], ["O", 0.5087, 0.0296, 0.8348], ["O", 0.6883, 0.1933, 0.7491], ["Ti", 0.6318, 0.4673, 0.9367], ["O", 0.9094, 0.9234, 0.8049], ["O", 0.3521, 0.7736, 0.6983], ["O", 0.656, 0.3046, 0.851], ["O", 0.6759, 0.3702, 0.9599], ["O", 0.1961, 0.2744, 0.8603], ["Ti", 0.5172, 0.9243, 0.8712], ["O", 0.5421, 0.0055, 0.6465], ["Ti", 0.9956, 0.6852, 0.9445], ["O", 0.1316, 0.2975, 0.6471], ["Nb", 0.5231, 0.1876, 0.8188], ["O", 0.9903, 0.5342, 0.9595], ["O", 0.483, 0.3235, 0.9135], ["O", 0.0595, 0.7083, 0.8706], ["O", 0.9645, 0.9764, 0.961], ["O", 0.1315, 0.7944, 0.6479], ["Nb", 0.6792, 0.1769, 0.6741], ["O", 0.6638, 0.0825, 0.8859], ["O", 0.492, 0.3222, 0.7466], ["O", 0.1546, 0.292, 0.9593], ["O", 0.3469, 0.9025, 0.8789], ["O", 0.9668, 0.3793, 0.745], ["O", 0.9794, 0.2154, 0.9007], ["Nb", 0.3346, 0.8769, 0.7832], ["O", 0.7025, 0.2946, 0.799], ["Ti", 0.8397, 0.2666, 0.7731], ["O", 0.4923, 0.4668, 0.9597], ["O", 0.182, 0.176, 0.8066], ["O", 0.6664, 0.8252, 0.9603], ["O", 0.8455, 0.5646, 0.8383], ["Ti", 0.1966, 0.8725, 0.8572], ["O", 0.1263, 0.5073, 0.6939], ["O", 0.354, 0.4705, 0.8087], ["Ti", 0.514, 0.3654, 0.6731], ["Ti", 0.0042, 0.3435, 0.668], ["Ti", 0.4719, 0.6014, 0.8936], ["O", 0.8629, 0.1656, 0.9603], ["O", 0.6314, 0.3017, 0.6479], ["Ti", 0.1691, 0.9229, 0.7258], ["O", 0.7297, 0.4881, 0.8958], ["O", 0.459, 0.3221, 0.8019], ["O", 0.536, 0.5067, 0.6472], ["O", 0.9264, 0.7469, 0.9132], ["O", 0.6348, 0.8036, 0.6485], ["O", 0.0438, 0.5089, 0.6469], ["O", 0.504, 0.7977, 0.904], ["O", 0.6398, 0.5177, 0.6942], ["O", 0.372, 0.7417, 0.8051], ["Ti", 0.1939, 0.1896, 0.6733], ["O", 0.3469, 0.3176, 0.6931], ["Ti", 0.8723, 0.6508, 0.8751], ["O", 0.9182, 0.1487, 0.7729], ["O", 0.1274, 0.9889, 0.8654], ["Ti", 0.0019, 0.848, 0.6708], ["Nb", 0.9837, 0.1368, 0.9382], ["O", 0.8394, 0.707, 0.6476], ["Ti", 0.1854, 0.6848, 0.6735], ["O", 0.9269, 0.379, 0.8661], ["Nb", 0.1235, 0.3981, 0.7283], ["Ti", 0.5221, 0.1796, 0.737], ["Ti", 0.7749, 0.855, 0.8347], ["Nb", 0.4586, 0.6623, 0.824], ["O", 0.8641, 0.9611, 0.9132], ["O", 0.5023, 0.4812, 0.8628], ["O", 0.9069, 0.0476, 0.857], ["Ti", 0.6878, 0.6831, 0.6763], ["O", 0.8387, 0.2063, 0.6452], ["O", 0.6416, 0.653, 0.9162], ["O", 0.4937, 0.585, 0.7551], ["O", 0.4047, 0.2117, 0.8504], ["O", 0.8086, 0.7643, 0.8621], ["O", 0.2666, 0.5759, 0.7403], ["Nb", 0.4086, 0.4076, 0.7674], ["Ti", 0.0805, 0.1131, 0.8781], ["O", 0.5582, 0.7313, 0.6991], ["O", 0.8482, 0.301, 0.6919], ["Ti", 0.32, 0.3073, 0.8311], ["O", 0.362, 0.6823, 0.9609], ["O", 0.382, 0.6319, 0.8606], ["Ti", 0.3139, 0.2953, 0.9371], ["O", 0.0811, 0.9931, 0.7529], ["O", 0.0735, 0.2568, 0.6989], ["O", 0.2326, 0.8737, 0.8185], ["O", 0.3367, 0.7169, 0.6475], ["O", 0.1338, 0.826, 0.9617], ["Nb", 0.852, 0.4036, 0.8303], ["O", 0.8119, 0.187, 0.8292], ["Ti", 0.5066, 0.8261, 0.9444], ["O", 0.5641, 0.2314, 0.6981], ["O", 0.4447, 0.0794, 0.7813], ["O", 0.1368, 0.0205, 0.6952], ["Ti", 0.8015, 0.8042, 0.9332]]}, "definitions": "The barrier for holes is the channel's valence edge less the insulator's, and that for electrons is the insulator's conduction edge less the channel's. By our own rule, the glass's valence edge passes over one filled level for every 20 anions, which in oxides usually puts it 0.2 to 0.7 eV under the highest, and with nitrogen can put it further. Its conduction edge passes over up to as many empty levels that are spread over fewer than ten atoms.", "run_times": ["r²SCAN and HSE06 on the channel's crystal (4 atoms): 11 s on 16 vCPUs (Intel Xeon).", "melt, quench and vibrations of the glass with PET-MAD, 6 runs (104 atoms): 1,478 to 1,916 s each on 4 vCPUs (AMD EPYC).", "r²SCAN relaxation of the glass in the DFT code, 6 runs (104 atoms): 357 to 1,342 s each on 16 vCPUs (AMD EPYC, Intel Xeon).", "levels of the glass in the DFT code, once with HSE06 and twice with dielectric-dependent PBE0, 6 runs (104 atoms): 288 to 648 s each on 16 vCPUs (AMD EPYC).", "melt and quench of the insulator on the channel with PET-MAD, 10 runs (284 atoms): 858 to 3,397 s each on 16 vCPUs (AMD EPYC, Intel Xeon).", "r²SCAN relaxation of the stack in the DFT code, 10 runs (374 atoms): 404 to 1,042 s each on 16 vCPUs (AMD EPYC, Intel Xeon)."]}